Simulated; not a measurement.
{"formula": "BaCuTiS3", "space_group": "Cmcm", "property": "dielectric response", "method": {"name": "r²SCAN finite displacements for the vibrations and the Born charges, by forces and Berry phases, and HSE06 perturbation theory for the electronic permittivity, at 0 K, in its magnetic order", "program": "dft", "known_error": "In our tests of this method on magnetic insulators in which HSE06 gave a value, most of them with a U, the electronic permittivity was typically 5% from the measured one (12 crystals, whose mean errors reached 10%), and the static one typically 7% (15, many measured at room temperature, whose mean errors reached 21%)."}, "notes": ["Perturbation theory here doesn't take r²SCAN with spin, so the electronic permittivity is HSE06's, on the same structure.", "The indices and the reflectance, at normal incidence, hold well below the gap and above the vibrations, and the polarisability is by Clausius and Mossotti's relation. A single permittivity is a mean over directions, and the single index and the reflectance follow from the mean electronic permittivity. The principal indices are listed lowest first, and the birefringence is their spread.", "Tensors have x along a and y in the plane of a and b, and a Born tensor is that of the atom at its site's listed position, with a row for each direction of the field. An element's sites are numbered in the structure's order.", "The listed frequencies are harmonic, at Γ and transverse, with each degenerate set given once. Stability away from Γ wasn't calculated.", "The remaining notes are on the crystal's structure and ground state.", "r²SCAN can choose the wrong magnetic order, or give one to a crystal that really has none."], "caution": "Some of these results are doubtful; see the notes after them.", "structure": {"cell": {"a": 3.868, "b": 13.357, "c": 9.533}, "sites": [["Ba", "4c", 0, 0.251, 0.25], ["Cu", "4c", 0, 0.5306, 0.25], ["Ti", "4a", 0, 0, 0], ["S", "4c", 0, 0.9366, 0.25], ["S", "8f", 0, 0.3767, 0.5497]], "relaxed_in": "r²SCAN", "starting_structure": "a calculated one from the Alexandria database"}, "values": {"static_permittivity": 19.0, "electronic_permittivity": 7.0, "ionic_permittivity": 12.0, "refractive_index": 2.65, "principal_refractive_indices": [2.423, 2.68, 2.816], "birefringence": 0.393, "reflectance_below_the_gap": 0.204, "electronic_polarisability_Å3_per_formula_unit": 19.6, "static_permittivity_tensor": [[17.0, 0, 0], [0, 13.3, 0], [0, 0, 26.7]], "electronic_permittivity_tensor": [[7.18, 0, 0], [0, 5.87, 0], [0, 0, 7.93]], "born_charges_e": [{"site": "Ba", "mean": 3.04, "tensor": [[2.51, 0, 0], [0, 3.97, 0], [0, 0, 2.63]]}, {"site": "Cu", "mean": 0.01, "tensor": [[-0.04, 0, 0], [0, 0.18, 0], [0, 0, -0.11]]}, {"site": "Ti", "mean": 4.0, "tensor": [[4.5, 0, 0], [0, 1.7, -0.05], [0, -0.43, 5.79]]}, {"site": "S1", "mean": -2.37, "tensor": [[-1.49, 0, 0], [0, -1.54, 0], [0, 0, -4.08]]}, {"site": "S2", "mean": -2.34, "tensor": [[-2.74, 0, 0], [0, -2.16, 0.09], [0, 0.29, -2.12]]}], "infrared_active_frequencies_cm-1": [77, 96, 105, 124, 124, 137, 144, 209, 213, 214, 235, 251, 286, 290, 305, 322], "permittivity_that_each_adds": [0.24, 0.44, 0.0, 1.59, 1.28, 1.15, 0.22, 0.0, 2.79, 3.57, 0.02, 0.58, 0.06, 0.04, 0.0, 0.01], "other_optical_frequencies_cm-1": [67, 73, 89, 98, 105, 116, 118, 203, 204, 212, 230, 252, 268, 285, 291, 309, 320], "highest_polar_longitudinal_frequency_cm-1": 346}, "ground_state": {"method": "r²SCAN", "program": "dft", "energy_above_hull_meV_per_atom": 44, "magnetic_order": "ferromagnetic", "kind_of_order_is_decided_in_this_method": false}, "notes_on_the_results": {"notes": ["Of the 12.0 that the ions add to the mean permittivity, 3.57 comes from the vibration at 214 cm⁻¹ (kinetic energy 66% S, 23% Ti and 10% Cu), 2.79 from that at 213 cm⁻¹ (59% S and 39% Ti) and 1.59 from that at 124 cm⁻¹ (54% Ba, 32% Cu and 14% S). The lowest vibration that adds 0.1 or more is at 77 cm⁻¹ (50% Ba, 17% Ti, 17% S and 16% Cu), and adds 0.24. The polar vibrations' mean frequency, weighted by what each adds and taken over inverse squares, is 156 cm⁻¹.", "The lowest optical vibration's kinetic energy is 70% Ba and 23% Cu, and the highest one's 76% S and 19% Ti.", "Where the gap without exact exchange is narrow or closed, as it is here, HSE06's electronic permittivity can be far off.", "The structure's symmetry forbids piezoelectricity.", "For comparison, the crystal was relaxed again and calculated wholly in PBEsol, with a U of 4 eV on Ti. Its volume there is 2.2% smaller. Its gap on the k-mesh is then 1.06 eV. That gives a mean electronic permittivity of 8.15 and a static one of 16.3, with the lowest vibration at 66 cm⁻¹. That relaxation, and any run in PBEsol with phonons or Berry phases, count in this record's times, but not in its values.", "The remaining notes are on the crystal's structure and ground state.", "The magnetic order is undecided, since the lowest states are too close to rank with confidence.", "Without a U, the gap in r²SCAN of a compound with moments on an open d shell can be several times too narrow."]}, "run_times": {"this_property": ["r²SCAN finite-difference Γ-point phonons with their ground state (12 atoms, 160 k-points, spin-polarised): 5.8 min on 16 vCPUs (Intel Xeon).", "r²SCAN single point with Berry-phase polarisation, 16 runs (12 atoms, 400 k-points, spin-polarised): 26 s to 2.4 min each on 16 vCPUs, summing to 18 min.", "HSE06 single point (12 atoms, 48 k-points, spin-polarised): 66 s on 16 vCPUs (Intel Xeon).", "HSE06 DFPT permittivity and Born charges with their ground state (12 atoms, 48 k-points, further k-points of its own for the field's response, spin-polarised): 10 min on 32 vCPUs (Intel Xeon).", "PBEsol+U single point, 5 runs (12 atoms, spin-polarised): from 9 s (24 k-points, light settings) to 33 s (160 k-points) on 4 vCPUs (AMD EPYC), summing to 79 s.", "PBEsol+U search for the lowest filling of the orbitals, 2 runs (12 atoms, 12 k-points, spin-polarised, light settings): 8 to 48 s each on 4 vCPUs (AMD EPYC).", "PBEsol+U relaxation (12 atoms, 48 k-points, spin-polarised, 6 steps): 34 s on 4 vCPUs (AMD EPYC).", "PBEsol+U single point with band energies (12 atoms, 160 k-points, bands at 83 k-points, spin-polarised): 19 s on 16 vCPUs (AMD EPYC).", "PBEsol+U single point with band energies, 2 runs (12 atoms, 160 k-points, spin-polarised): 31 s (bands at 10 k-points) and 35 s (bands at 29 k-points) on 4 vCPUs (AMD EPYC).", "PBEsol+U DFPT Γ-point phonons, permittivity and Born charges with their ground state (12 atoms, 120 k-points, further k-points of its own for the field's response, spin-polarised): 4.0 min on 16 vCPUs (Intel Xeon).", "Together these used 13 vCPU-hours."]}}